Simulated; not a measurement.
{"formula": "La2TiO5", "space_group": "Pnma", "property": "large polarons", "method": {"name": "r²SCAN, by Fröhlich's model and Feynman's solution of it, from the band masses, the Born charges and the vibrations at Γ", "program": "dft", "known_error": "In our tests on six simple semiconductors and halides, the electrons' coupling lay within 20% of the value that follows from measurements in five (listed by Devreese, arXiv:cond-mat/0004497) and was half of it in CuCl (whose measured phonon we took from memory), and holes, edges of d or f bands and compounds of Pb, Bi or Po weren't tested."}, "notes": ["Masses are in electron masses, at the polar phonons' energy from each band edge, and α is the Fröhlich coupling. The model leaves out short-range forces, which can trap a carrier whatever its α.", "Here k is in the reciprocal vectors of the cell that is given.", "The remaining notes are on the crystal's structure and ground state.", "In a wide-gap oxide of Ti, V, Nb, Ta, Mo or W, the gap in r²SCAN is typically 0 to 15% below the measured edge of absorption, by our tests."], "caution": "Some of these results are doubtful; see the notes after them.", "values": {"electron_frohlich_coupling": 5.68, "electron_polaron_binding_meV": null, "electron_polaron_mass_m_e": null, "hole_frohlich_coupling": 5.96, "hole_polaron_binding_meV": null, "hole_polaron_mass_m_e": null, "mean_longitudinal_polar_phonon_meV": 59}, "structure": {"cell": {"a": 11.037, "b": 3.929, "c": 11.432}, "sites": [["La", "4c", 0.096, 0.25, 0.2157], ["La", "4c", 0.1364, 0.25, 0.5607], ["Ti", "4c", 0.1934, 0.25, 0.8722], ["O", "4c", 0.0384, 0.25, 0.83], ["O", "4c", 0.2264, 0.25, 0.0337], ["O", "4c", 0.2618, 0.25, 0.3758], ["O", "4c", 0.281, 0.25, 0.7298], ["O", "4c", 0.4915, 0.25, 0.102]], "relaxed_in": "r²SCAN", "starting_structure": "a measured one from the Crystallography Open Database"}, "ground_state": {"method": "r²SCAN", "program": "dft", "energy_above_hull_meV_per_atom": 0, "magnetic_order": "none"}, "notes_on_the_results": {"notes": ["ε∞ is 4.24 and ε₀ is 34.4, and 1/ε∞ − 1/ε₀, as a mean over directions, is 0.199. The longitudinal polar modes that screen most lie between 29 and 100 meV. One mean stands for them only roughly.", "Electrons, at Γ: the conductivity mass is 2.7, and α uses ⟨√m⟩² = 3.4, over 2 bands. Summed over the polar modes, α is 5.68, and with a mean phonon of 59 meV the length √(ħ/2mω) is 4.4 Å. The polaron is bound by 371 meV, and its mass is 64. With the band's anisotropy, the coupling is taken to add to the polaron's mass as α = 7.63 would in a round band. The bands' mixing, which is left out, would make the polaron heavier. By direction and band, the masses run from about 1.4 to 79 or more, so one mass stands for them only roughly. The polaron's binding and mass count as no value, since so strongly coupled a carrier may well trap itself and hop, which a large polaron's model doesn't describe.", "Holes, at a point near k = (0.25, 0.32, 0): the conductivity mass is 3.0, and α uses ⟨√m⟩² = 3.7, over 2 bands. Summed over the polar modes, α is 5.96, and with a mean phonon of 59 meV the length √(ħ/2mω) is 4.2 Å. The polaron is bound by 393 meV, and its mass is 100. With the band's anisotropy, the coupling is taken to add to the polaron's mass as α = 8.13 would in a round band. The bands' mixing, which is left out, would make the polaron heavier. By direction and band, the masses run from about 1.8 to 22 or more, so one mass stands for them only roughly. The polaron's binding and mass count as no value, since so strongly coupled a carrier may well trap itself and hop, which a large polaron's model doesn't describe."]}, "run_times": {"this_property": ["r²SCAN DFPT Γ-point phonons, permittivity and Born charges with their ground state (32 atoms, 20 k-points, 80-point k-mesh for the field's response in a reduced basis): 9.1 min on 16 vCPUs (AMD EPYC).", "r²SCAN single point with band energies, 2 runs (32 atoms, 20 k-points): 17 s (bands at 56 k-points) and 52 s (bands at 197 k-points) on 16 vCPUs (AMD EPYC).", "r²SCAN single point with band energies (32 atoms, 20 k-points, bands at 1 k-point): 32 s on 4 vCPUs (AMD EPYC).", "Together these used 2.8 vCPU-hours."]}}